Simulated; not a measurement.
{"formula": "NaFeTiS3", "space_group": "P2_1/m", "property": "orbital make-up of the electronic states", "method": {"name": "r²SCAN, with Löwdin's projections of the states", "program": "our DFT code", "known_error": "In our tests on 61 crystals, our DFT code and VASP agreed within 0.05 eV on a centre and 1 point on a share nine times in ten, but another choice of orbitals often changes a share by 10 to 60% of itself, and typically moves a centre by 0.1 eV, or by 0.3 for an early metal's d and 0.7 for a metal's p."}, "notes": ["Our DFT code projects the states on free atoms' orbitals, made orthogonal by Löwdin's method, and our own script averages over energy, so counts and shares are approximate.", "A shell's centre is the mean energy of the middle 80% of its filled states, over all its element's atoms, and its marks are the means around their 10% and 90% points. Its count includes its share of the bonds, so a formally empty shell has one too.", "Energies are from the valence-band top, and states are counted down to −12 eV, or −17 for Ti 3d and S 3p. A shell may have gaps between its marks, so its centre is a mean and needn't be a level. Weight in a distant band can pull a mark far out, and the centre too.", "The shares of the highest filled and the lowest empty state are means over any states that are degenerate with them. Those within 0.3 eV can differ, since a flatter band nearby can outweigh that state.", "The rest of the states lies in shells that aren't named, such as most elements' outer s, or in no orbital, as between the atoms. Most metals' empty p shells aren't projected on, so their neighbours' counts and shares take in part of that weight.", "The remaining notes are on the crystal's structure and ground state.", "r²SCAN's large moments can open a gap in a chalcogenide or pnictide of Fe, Co or Ni that is really a metal, as FeSe is, though a real gap may also be over twice as wide.", "r²SCAN can choose the wrong magnetic order, or give one to a crystal that really has none.", "r²SCAN puts the magnetic metals Cr, Fe and Co too low in energy beside many of their compounds, so this crystal's energy above the hull may be too high."], "values": {"filled_shells": {"Fe 3d": {"electrons_per_atom": 6.5, "centre_eV": -3.0, "lower_mark_eV": -5.2, "upper_mark_eV": -0.5}, "Ti 3d": {"electrons_per_atom": 2.7, "centre_eV": -2.72, "lower_mark_eV": null, "upper_mark_eV": -0.4}, "S 3p": {"electrons_per_atom": 4.8, "centre_eV": -3.59, "lower_mark_eV": -5.5, "upper_mark_eV": -1.5}}, "shares_within_0.3_eV_of_the_valence_band_top_percent": {"Fe 3d": 52, "Ti 3d": 24, "S 3p": 20, "the rest": 4}, "shares_within_0.3_eV_of_the_conduction_band_bottom_percent": {"Ti 3d": 65, "Fe 3d": 14, "S 3p": 14, "the rest": 7}, "shares_of_the_highest_filled_state_percent": {"Fe 3d": 67, "S 3p": 16, "Ti 3d": 13, "the rest": 4}, "shares_of_the_lowest_empty_state_percent": {"Ti 3d": 69, "S 3p": 11, "Fe 3d": 10, "the rest": 10}}, "structure": {"cell": {"a": 7.625, "b": 3.559, "c": 8.915, "beta": 109.84}, "sites": [["Na", "2e", 0.224, 0.25, 0.2344], ["Fe", "2e", 0.0922, 0.25, 0.6148], ["Ti", "2e", 0.6891, 0.25, 0.159], ["S", "2e", 0.1008, 0.25, 0.8681], ["S", "2e", 0.5449, 0.25, 0.8585], ["S", "2e", 0.7731, 0.25, 0.4667]], "relaxed_in": "r²SCAN", "starting_structure": "a calculated one from the Alexandria database"}, "ground_state": {"method": "r²SCAN", "program": "our DFT code", "energy_above_hull_meV_per_atom": 10, "magnetic_order": "antiferromagnetic"}, "notes_on_the_results": {"notes": ["Part of Ti 3d lies far down, among the s bands, which pull its lower mark down to −7.3 eV, so that isn't given as a value."]}, "run_times": {"this_property": ["Our DFT code, r²SCAN single point with density of states (24 atoms, 96 k-points, 512-point k-mesh for the density of states, spin-polarised): 1.8 min on 16 vCPUs (AMD EPYC)."]}}